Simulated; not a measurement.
{"formula": "C12H16Cl4N2O6Pd", "space_group": "P-1", "property": "spin–orbit splittings at the band edges", "method": {"name": "r²SCAN with spin–orbit coupling", "program": "dft", "known_error": "In our tests on 11 semiconductors with no atom heavier than tellurium, r²SCAN's split-off energies were typically 5% under the measured ones (in Carrier and Wei, arXiv:cond-mat/0403409), while its gaps are usually too narrow, and its spin splittings have had only one test against measurement (Sakano et al., arXiv:1205.3005)."}, "notes": ["The bands, and so the gap, were made self-consistent with spin–orbit coupling, with no atom moved.", "The crystal has an inversion, which with time reversal keeps every level twofold, so no band's spins are split.", "Coordinates of k are in the reciprocal axes of the conventional cell."], "caution": "The crystal's structure or ground state is in some doubt; see the notes after the results.", "values": {"r²SCAN_gap_without_the_coupling_eV": 1.92, "r²SCAN_gap_with_the_coupling_eV": 1.85, "valence_top_at": "zone-boundary point k = (0.5, 0, 0)", "conduction_bottom_at": "zone-boundary point k = (0, 0.5, −0.5)", "valence_spin_splitting_meV": 0, "valence_spin_splitting_coefficient_α_eV_Å": 0, "conduction_spin_splitting_meV": 0, "conduction_spin_splitting_coefficient_α_eV_Å": 0}, "structure": {"cell": {"a": 6.945, "b": 8.378, "c": 8.64, "alpha": 85.4, "beta": 71.99, "gamma": 67.14}, "sites": [["N", "2i", 0.4534, 0.1721, 0.7878], ["H", "2i", 0.0432, 0.5503, 0.7945], ["H", "2i", 0.1753, 0.0462, 0.6041], ["H", "2i", 0.3181, 0.7248, 0.712], ["H", "2i", 0.3456, 0.6875, 0.5298], ["H", "2i", 0.383, 0.4136, 0.8831], ["H", "2i", 0.3525, 0.4085, 0.3757], ["H", "2i", 0.4076, 0.8812, 0.1752], ["H", "2i", 0.4849, 0.0689, 0.3025], ["Pd", "1a", 0, 0, 0], ["C", "2i", 0.0888, 0.3068, 0.6903], ["C", "2i", 0.1138, 0.6227, 0.3616], ["C", "2i", 0.1439, 0.4133, 0.7698], ["C", "2i", 0.2191, 0.1308, 0.6627], ["C", "2i", 0.3292, 0.3414, 0.819], ["C", "2i", 0.4046, 0.0658, 0.713], ["O", "2i", 0.1781, 0.7186, 0.4124], ["O", "2i", 0.2089, 0.4535, 0.3466], ["O", "2i", 0.4235, 0.698, 0.6036], ["Cl", "2i", 0.1177, 0.1211, 0.1663], ["Cl", "2i", 0.2948, 0.7389, 0.9832]], "relaxed_in": "r²SCAN+rVV10", "starting_structure": "a measured one from the Crystallography Open Database"}, "ground_state": {"method": "r²SCAN+rVV10", "program": "dft", "energy_above_hull_meV_per_atom": 150, "magnetic_order": "none"}, "notes_on_the_results": {"notes": ["Without the coupling, the valence edge at the zone-boundary point k = (0.5, 0, 0) has three levels within 143 meV. With it, the second pair of levels there lies 88 meV lower than the first, and the third 354 meV lower. The closest fit to one threefold level has a split-off energy of 293 meV. That doesn't count as a value, since without the coupling another level lies only 234 meV beyond them, and may be among those pairs.", "Without the coupling, the conduction edge isn't a threefold level that lies clear of the other bands, so it gets no split-off energy.", "The remaining notes are on the crystal's structure and ground state.", "Its volume ends 5% smaller than in the measured structure from which it began. The calculation leaves out thermal and zero-point expansion.", "In our tests on crystals of molecules, so narrow a gap in r²SCAN+rVV10 was typically 25 to 40% narrower than HSE06's."]}, "run_times": {"this_property": ["r²SCAN single point, 2 runs (41 atoms): 6 s (24 k-points) and 20 s (96 k-points) on 16 vCPUs.", "r²SCAN single point with band energies, 3 runs (41 atoms, 24 k-points): from 10 s (bands at 30 k-points) to 42 s (bands at 104 k-points) on 16 vCPUs, summing to 63 s.", "r²SCAN+SOC single point with band energies (41 atoms, 24 k-points, with a search for the band edges over many further k-points): 26 s on 16 vCPUs (Intel Xeon).", "Together these used 31 vCPU-minutes."]}}